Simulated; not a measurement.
{"formula": "Ba2CaCrN4", "space_group": "Pmmn", "property": "phonon spectrum", "method": {"name": "harmonic phonons by finite displacements in r²SCAN", "program": "Our DFT code for the forces and phonopy 4.13 for the interpolation, with our own scripts for the force constants and sums", "known_error": "In our tests of r²SCAN, 11 of 136 crystals with a measured structure had an imaginary mode, and in 7 crystals whose lowest mode was at 20i to 73i cm⁻¹, VASP's lay within 9 cm⁻¹ of it."}, "notes": ["The force constants are from frozen waves at 8 distinct wavevectors, on a superlattice that is at least 11 Å across.", "The LO–TO splitting is from Born charges and ε∞ found by perturbation theory in our DFT code with r²SCAN.", "The optical frequencies at Γ are without the shift of the longitudinal modes.", "The zone's boundary is listed only where a wave doubles the cell.", "The dispersion's lines are in the reciprocal axes of the conventional cell, and run from Γ up to the wave that doubles the primitive cell. A point with * is interpolated, which is least sure for the lowest branches, and can make a real mode imaginary. At ζ = 0 the longitudinal modes have their shift for that direction.", "A negative frequency is an imaginary one.", "Wavevectors q are in the reciprocal axes of the conventional cell."], "caution": "Some of these results are doubtful; see the notes after them.", "structure": {"origin_choice": 2, "cell": {"a": 5.958, "b": 7.669, "c": 6.284}, "sites": [["Ba", "4e", 0.25, 0.0046, 0.231], ["Ca", "2a", 0.25, 0.25, 0.7653], ["Cr", "2b", 0.25, 0.75, 0.8057], ["N", "4e", 0.25, 0.5574, 0.6605], ["N", "4f", 0.5172, 0.25, 0.024]], "relaxed_in": "r²SCAN", "starting_structure": "a calculated one from the Alexandria database"}, "values": {"has_imaginary_modes": true, "most_imaginary_frequency_cm-1": -50, "most_imaginary_at": "q = (0, 0, 1/2)", "highest_frequency_cm-1": 883, "optical_frequencies_at_gamma_cm-1": [69, 85, 86, 89, 92, 108, 112, 115, 121, 128, 141, 156, 161, 177, 181, 182, 187, 217, 219, 220, 225, 241, 241, 246, 260, 266, 266, 384, 397, 403, 428, 440, 440, 444, 452, 453, 480, 681, 695, 714, 734, 774, 776, 873, 874], "highest_longitudinal_frequency_at_gamma_cm-1": 883, "frequencies_at_zone_boundary_cm-1": {"q = (0, 0, 1/2)": [-50, 10, 38, 72, 82, 86, 88, 94, 100, 108, 117, 125, 128, 135, 149, 158, 164, 166, 197, 207, 208, 213, 224, 233, 239, 244, 250, 262, 265, 303, 390, 397, 413, 424, 429, 436, 445, 451, 484, 484, 684, 689, 711, 754, 762, 817, 876, 883], "q = (0, 1/2, 0)": [42, 42, 57, 57, 87, 87, 96, 96, 112, 112, 117, 117, 125, 125, 175, 175, 196, 196, 198, 198, 215, 215, 230, 230, 243, 243, 259, 259, 274, 274, 392, 392, 418, 418, 435, 435, 447, 447, 465, 465, 688, 688, 736, 736, 817, 817, 874, 874], "q = (1/2, 0, 1/2)": [46, 46, 77, 77, 88, 88, 88, 88, 115, 115, 126, 126, 136, 136, 139, 139, 189, 189, 202, 202, 223, 223, 235, 235, 242, 242, 253, 253, 261, 261, 399, 399, 400, 400, 443, 443, 453, 453, 471, 471, 728, 728, 748, 748, 784, 784, 867, 867], "q = (0, 1/2, 1/2)": [57, 57, 63, 63, 87, 87, 96, 96, 106, 106, 114, 114, 125, 125, 160, 160, 176, 176, 202, 202, 216, 216, 227, 227, 246, 246, 258, 258, 284, 284, 393, 393, 404, 404, 433, 433, 459, 459, 483, 483, 687, 687, 716, 716, 805, 805, 879, 879], "q = (1/2, 0, 0)": [67, 67, 70, 70, 82, 82, 98, 98, 103, 103, 122, 122, 136, 136, 152, 152, 177, 177, 187, 187, 228, 228, 241, 241, 245, 245, 259, 259, 277, 277, 406, 406, 409, 409, 443, 443, 445, 445, 455, 455, 717, 717, 740, 740, 810, 810, 867, 867], "q = (1/2, 1/2, 0)": [75, 75, 76, 76, 85, 85, 90, 90, 106, 106, 107, 107, 145, 145, 172, 172, 198, 198, 205, 205, 213, 213, 219, 219, 259, 259, 261, 261, 271, 271, 394, 394, 421, 421, 444, 444, 448, 448, 451, 451, 712, 712, 721, 721, 828, 828, 867, 867], "q = (1/2, 1/2, 1/2)": [84, 84, 86, 86, 88, 88, 97, 97, 106, 106, 108, 108, 144, 144, 171, 171, 196, 196, 198, 198, 224, 224, 229, 229, 247, 247, 251, 251, 256, 256, 394, 394, 409, 409, 436, 436, 444, 444, 474, 474, 735, 735, 737, 737, 794, 794, 867, 867]}, "dispersion_cm-1": {"(ζ, 0, 0)": {"ζ = 0": [0, 0, 0, 69, 85, 86, 89, 92, 108, 112, 121, 129, 141, 142, 156, 161, 177, 181, 182, 196, 217, 219, 220, 225, 241, 246, 260, 266, 266, 296, 384, 397, 403, 428, 440, 441, 444, 452, 453, 480, 681, 714, 734, 774, 776, 807, 873, 874], "ζ = 1/4*": [29, 44, 68, 70, 80, 91, 93, 96, 97, 107, 121, 129, 130, 147, 148, 164, 172, 182, 187, 202, 214, 226, 227, 231, 242, 243, 252, 258, 273, 298, 395, 399, 407, 422, 436, 440, 449, 450, 451, 469, 698, 721, 728, 764, 787, 813, 870, 871], "ζ = 1/2": [67, 67, 70, 70, 82, 82, 98, 98, 103, 103, 122, 122, 136, 136, 152, 152, 177, 177, 187, 187, 228, 228, 241, 241, 245, 245, 259, 259, 277, 277, 406, 406, 409, 409, 443, 443, 445, 445, 455, 455, 717, 717, 740, 740, 810, 810, 867, 867]}, "(0, ζ, 0)": {"ζ = 0": [0, 0, 0, 69, 85, 86, 89, 92, 108, 112, 115, 121, 129, 141, 160, 161, 177, 181, 182, 187, 219, 220, 225, 228, 241, 246, 260, 266, 266, 301, 384, 397, 403, 428, 441, 442, 444, 452, 453, 480, 681, 695, 734, 774, 776, 825, 873, 874], "ζ = 1/6*": [-15, 23, 37, 68, 84, 86, 86, 95, 109, 113, 116, 122, 136, 143, 152, 165, 181, 182, 184, 189, 218, 219, 224, 233, 242, 245, 262, 266, 267, 294, 385, 400, 401, 429, 440, 440, 443, 452, 453, 478, 682, 694, 733, 758, 792, 825, 873, 874], "ζ = 1/4*": [-13, 33, 54, 66, 76, 86, 87, 99, 109, 112, 117, 122, 131, 144, 159, 169, 181, 185, 189, 191, 216, 219, 222, 238, 242, 245, 262, 265, 268, 287, 386, 399, 403, 430, 435, 439, 443, 451, 455, 475, 683, 693, 733, 751, 800, 824, 873, 874], "ζ = 1/2": [42, 42, 57, 57, 87, 87, 96, 96, 112, 112, 117, 117, 125, 125, 175, 175, 196, 196, 198, 198, 215, 215, 230, 230, 243, 243, 259, 259, 274, 274, 392, 392, 418, 418, 435, 435, 447, 447, 465, 465, 688, 688, 736, 736, 817, 817, 874, 874]}, "(0, 0, ζ)": {"ζ = 0": [0, 0, 0, 69, 85, 86, 89, 92, 108, 112, 115, 121, 129, 141, 156, 161, 177, 181, 187, 198, 217, 219, 220, 225, 241, 241, 246, 260, 266, 318, 384, 397, 403, 428, 440, 441, 447, 452, 453, 487, 681, 695, 714, 734, 774, 837, 874, 883], "ζ = 1/4*": [-37, 24, 63, 66, 70, 84, 85, 88, 100, 111, 115, 118, 138, 144, 146, 159, 171, 178, 192, 201, 212, 212, 222, 229, 240, 247, 253, 254, 266, 311, 386, 400, 403, 428, 438, 439, 441, 452, 470, 485, 682, 692, 712, 747, 765, 828, 875, 883], "ζ = 1/2": [-50, 10, 38, 72, 82, 86, 88, 94, 100, 108, 117, 125, 128, 135, 149, 158, 164, 166, 197, 207, 208, 213, 224, 233, 239, 244, 250, 262, 265, 303, 390, 397, 413, 424, 429, 436, 445, 451, 484, 484, 684, 689, 711, 754, 762, 817, 876, 883]}}, "density_of_states": {"bin_width_cm-1": 50, "percent_of_modes": [2, 15, 13, 10, 14, 8, 0, 4, 11, 6, 0, 0, 0, 1, 7, 2, 3, 4], "percent_imaginary": 0.2}, "mean_frequency_cm-1": null, "zero_point_energy_meV_per_atom": null, "vibrational_entropy_J_per_K_mol_atoms": null, "isochoric_heat_capacity_J_per_K_mol_atoms": null}, "ground_state": {"method": "r²SCAN", "program": "our DFT code", "energy_above_hull_meV_per_atom": 96, "magnetic_order": "none"}, "notes_on_the_results": {"notes": ["There are imaginary modes at 1 of the 8 wavevectors that were calculated. The lowest calculated mode is 50i cm⁻¹ at q = (0, 0, 1/2). It has 52% of its kinetic energy on Ba, 20% on N, 14% on Cr and 13% on Ca, and moves the atoms mostly along b. N moves furthest. So the crystal would distort at 0 K, unless zero-point motion prevents it. Heat can make such a structure stable, which harmonic phonons can't show.", "The sums over the modes don't count as values, since they need every mode to be real. With every imaginary mode, which is 0.2% of all, taken as a real one of the same size, the sums over the zone give a mean frequency of 321 cm⁻¹, a zero-point energy of 59.7 meV per atom, and at 298 K an entropy of 24.5 and a heat capacity of 19.8 J/(K·mol of atoms). The lowest gap in the spectrum runs from 318 to 384 cm⁻¹.", "The remaining notes are on the crystal's structure and ground state.", "At its size, the gap in r²SCAN is typically 20 to 40% too narrow, by our tests, and can be under half the real one."]}, "run_times": {"this_property": ["Our DFT code, r²SCAN single point (16 atoms, 128 k-points): 22 s on 4 vCPUs (AMD EPYC).", "Our DFT code, r²SCAN single point, 66 runs: from 12 s (16 atoms, 128 k-points) to 52 s (32 atoms, 64 k-points) on 16 vCPUs, summing to 34 min.", "Our DFT code, r²SCAN DFPT permittivity and Born charges with their ground state (16 atoms, 72 k-points, further k-points of its own for the field's response): 28 s on 16 vCPUs (Intel Xeon).", "phonopy, phonon spectrum and thermal properties from given force constants (16 atoms): 4 s on 4 vCPUs (AMD EPYC).", "phonopy, phonon density of states from given force constants (16 atoms): 2 s on 4 vCPUs (AMD EPYC).", "phonopy, phonon dispersion from given force constants (16 atoms): 2 s on 4 vCPUs (AMD EPYC).", "Together these used 9.2 vCPU-hours."]}}